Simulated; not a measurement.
{"formula": "RbPdNp2S4", "space_group": "Cmcm", "property": "Mössbauer parameters", "of": {"nucleus": "237Np"}, "method": {"name": "r²SCAN", "program": "dft", "known_error": "In our tests its isomer shifts missed 6 measured ones by 6 mm/s on average, of a range of 92."}, "notes": ["The parameters are for atoms at rest. They are calculated with harder PAW data than usual. Velocities are for the γ ray of 59.54 keV. The coupling is eQVzz, for the ground level's tabulated quadrupole moment Q of +3886 mb (Stone, IAEA, INDC(NDS)-0833, 2021).", "The isomer shift is against NpAl₂, from the density at the nucleus by a straight line that is fitted to the measured shifts of 6 sites. So few sites, of which only one is in a metal, make the known error itself unsure. The one of Np(VI) was missed by 16 mm/s when it was left out of the fit. We haven't compared this nucleus's calculated couplings with measured ones.", "Spin–orbit coupling is left out, which can move the gradients at and beside Np. In our tests it moved some heavy elements' by next to nothing, and Bi's in Bi₂Se₃ by over half.", "The gradients are those of the magnetic state, whose order, uneven filling of the orbitals or slight distortion can give a site a gradient or an asymmetry that the structure's symmetry forbids.", "The remaining notes are on the crystal's structure and ground state.", "A partly filled 5f shell has several states in r²SCAN, and a calculation can end in one that is up to 0.1 eV per atom above the lowest, with another gap and another ranking of the magnetic orders. In our tests, r²SCAN's volumes for metals with moments on uranium, plutonium or americium ran from 6% too small to 15% too large.", "The ground state's moments on neptunium are the spins alone, without the orbital moments that spin–orbit coupling brings. The real moments on neptunium, and their order, may be quite different, and in many such metals they vanish.", "DFT can miss strong correlation in the 5f bands of neptunium, so the real states at the Fermi level may be quite different.", "r²SCAN can give a metal moments that are too large, or that the real one lacks, and can choose the wrong order."], "caution": "The crystal's structure or ground state is in some doubt; see the notes after the results.", "values": {"sites": {"Np": {"isomer_shift_mm_per_s": 17, "quadrupole_coupling_mm_per_s": null}}}, "structure": {"cell": {"a": 4.11, "b": 13.84, "c": 13.898}, "sites": [["Rb", "4c", 0, 0.109, 0.25], ["Pd", "4c", 0, 0.8371, 0.25], ["Np", "8f", 0, 0.3657, 0.0653], ["S", "4a", 0, 0, 0], ["S", "4c", 0, 0.4294, 0.25], ["S", "8f", 0, 0.2621, 0.604]], "relaxed_in": "r²SCAN", "starting_structure": "a calculated one from the Alexandria database"}, "ground_state": {"method": "r²SCAN", "program": "dft", "energy_above_hull_meV_per_atom": 7, "magnetic_order": "ferromagnetic", "kind_of_order_is_decided_in_this_method": false}, "notes_on_the_results": {"notes": ["At Np the calculation gives a quadrupole coupling eQVzz of +20.37 mm/s, from Vzz = +10.4 at 78° to its shortest bond (to S) and η = 0.17, with Vzz in 10²¹ V/m².", "No quadrupole coupling is given as a value, since the f shell may be partly filled, and this calculation can't be relied on for which of its orbitals are filled.", "No hyperfine field is given, since at Np it usually comes mostly from the 5f electrons' orbital moment, which needs spin–orbit coupling.", "The remaining notes are on the crystal's structure and ground state.", "The magnetic order is undecided, since the states that were compared may fill their orbitals differently."]}, "run_times": {"this_property": ["r²SCAN single point with electric field gradients, 2 runs (16 atoms, spin-polarised, 800 eV cutoff): 21 min (240 k-points) and 27 min (576 k-points) on 32 vCPUs (Intel Xeon)."]}}